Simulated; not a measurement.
{"formula": "NaMgF3", "space_group": "Pnma", "property": "the elastic constants, and the bulk, shear and Young's moduli", "method": {"name": "small strains, starting from the crystal as relaxed in rVV10", "program": "VASP 6.6.1", "run_in": "rVV10", "as_run": ["VASP strained the relaxed crystal, in rVV10."], "in_general": "The cell is strained slightly along each independent direction, its atoms are relaxed, and the elastic constants are read from the stresses, in the ground state's own method and magnetic order. The moduli are Hill's means for a dense polycrystal at 0 K. They say how a perfect crystal gives at first, and nothing of when it yields or breaks. Our DFT code, VASP or ABINIT gives the forces and stresses, and our own scripts fit the constants to them. Outside our DFT code they also relax the atoms, and they correct VASP's stress for its cutoff."}, "notes": ["VASP strained the relaxed crystal, in rVV10."], "structure": {"cell": {"a": 5.533, "b": 7.7, "c": 5.372}, "sites": [["Na", "4c", 0.0503, 0.25, 0.4868], ["Mg", "4a", 0, 0, 0], ["F", "4c", 0.468, 0.25, 0.5966], ["F", "8d", 0.2036, 0.5505, 0.7005]], "relaxed_in": "rVV10", "starting_structure": "a measured one from the Crystallography Open Database"}, "values": {"bulk_modulus_in_GPa": 74, "shear_modulus_in_GPa": 43, "Young's_modulus_in_GPa": 108}, "notes_on_the_results": {"notes": ["Elastic constants in GPa (atoms relaxed under strains of about 1%, x along a and y in the plane of a and b): C₁₁ = 139, C₁₂ = 43.6, C₁₃ = 53.2, C₂₂ = 137, C₂₃ = 38.5, C₃₃ = 121, C₄₄ = 38.2, C₅₅ = 45.4, C₆₆ = 43.8.", "A polycrystal, by Hill's mean: bulk modulus 74.0 GPa, shear modulus 42.7 GPa, Young's modulus 108 GPa, Poisson's ratio 0.26."]}, "run_times": {"this_calculation": ["The learned potential PET-OMat, finite-difference Hessian to precondition DFT's relaxation, 7 runs (20 atoms): 12 to 18 s each on 4 vCPUs (AMD EPYC), summing to 1.9 min.", "VASP, rVV10 relaxation in a fixed cell for the elastic constants, 7 runs (20 atoms, 90 k-points, 2 steps): 95 s to 3.8 min each on 32 vCPUs, summing to 20 min.", "Together these used 11 vCPU-hours."]}}